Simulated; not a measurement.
{"formula": "Ti2Mn2RhIrAl2", "space_group": "P-4m2", "property": "Mössbauer parameters", "of": {"nucleus": "193Ir"}, "method": {"name": "r²SCAN", "program": "dft", "known_error": "These runs use the DFT code's usual PAW data, as the ground state did."}, "notes": ["The hyperfine field rests on the calculated magnetic order, leaves out its orbital and dipolar parts, which can be as large, and isn't given as a value. It has hardly been tested at this nucleus, and may be several times off.", "Spin–orbit coupling is left out, which can move the gradients at and beside Ir. In our tests it moved some heavy elements' by next to nothing, and Bi's in Bi₂Se₃ by over half.", "The gradients are those of the magnetic state, whose order, uneven filling of the orbitals or slight distortion can give a site a gradient or an asymmetry that the structure's symmetry forbids.", "The remaining notes are on the crystal's structure and ground state.", "r²SCAN can give a metal moments that are too large, or that the real one lacks, and can choose the wrong order."], "values": {"sites": {"Ir": {"isomer_shift_mm_per_s": 1.28, "quadrupole_splitting_mm_per_s": 0.85, "Vzz_1e21_V_per_m2": 5.45, "asymmetry": 0.3, "Vzz_axis": "along c", "contact_hyperfine_field_T": null}}}, "structure": {"cell": {"a": 4.23, "c": 6.183}, "sites": [["Ti", "2g", 0, 0.5, 0.2652], ["Mn", "1a", 0, 0, 0], ["Mn", "1c", 0.5, 0.5, 0.5], ["Rh", "1b", 0.5, 0.5, 0], ["Ir", "1d", 0, 0, 0.5], ["Al", "2g", 0, 0.5, 0.7404]], "relaxed_in": "r²SCAN", "starting_structure": "a calculated one from the Open Quantum Materials Database"}, "ground_state": {"method": "r²SCAN", "program": "dft", "energy_above_hull_meV_per_atom": 25, "magnetic_order": "antiferromagnetic"}, "notes_on_the_results": {"notes": ["The parameters are for atoms at rest. Velocities are for the γ ray of 73 keV. The splitting has the sign of eQVzz, for the ground level's tabulated quadrupole moment Q of +751 mb (Stone, IAEA, INDC(NDS)-0833, 2021).", "At Ir the calculation gives a contact hyperfine field of size 17.7 T.", "By Löwdin's projections in the DFT code, Ir's d orbitals hold 8.01 electrons, and dxy + dx²−y² − (dxz + dyz)/2 − dz² is −0.06, with z along the axis of Vzz. These counts move charge from anions to cations, so they compare only between sites with like neighbours, and to about 0.03 electron. A positive imbalance makes Vzz more positive, but uneven p orbitals, which aren't counted, often outweigh it.", "The isomer shift is against Ir metal, from the density at the nucleus by a straight line that is fitted to the measured shifts of 7 sites. So few sites make the known error itself unsure, and five of them are complex ions, which we calculated in salts of our own choice."]}, "run_times": {"this_property": ["r²SCAN single point with electric field gradients (16 atoms, 864 k-points, spin-polarised): 4.2 min on 16 vCPUs (Intel Xeon).", "r²SCAN single point with electric field gradients on a coarser k-mesh as a check (16 atoms, 400 k-points, spin-polarised): 6.3 min on 4 vCPUs (Intel Xeon).", "r²SCAN single point (16 atoms, 384 k-points, spin-polarised): 60 s on 16 vCPUs (AMD EPYC).", "Together these used 1.8 vCPU-hours."]}}